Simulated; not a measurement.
{"material": "La₃Sn₇ on GaSb(001)", "family": "metallic compounds on III–V and II–VI semiconductors", "design": {"semiconductor": "GaSb", "face": "(001)", "contact": "La3Sn7"}, "name": "La₃Sn₇ on GaSb(001)", "semiconductor": "GaSb", "semiconductor_face": "(001)", "contact": "La3Sn7", "contact_structure": "relaxed from COD 1563210", "contact_space_group": "Cmmm", "spin": "none, so any magnetic order is left out", "terminating_element": null, "segregated_element": null, "method": "Periodic cells of alternating semiconductor and contact, each with two interfaces and its own orientation of the contact, which takes the strain. The learned potential PET-MAD chose each cell's endings and arrangement. Our DFT code then relaxed all but the semiconductor's middle in r²SCAN (PAW, 480 eV). A barrier joins r²SCAN's Fermi level to the bulk's HSE06 band edges through the electrostatic potential in that middle, with spin–orbit coupling in the valence edge. It and the interface energy are means of the cell's two interfaces. The interface energy is against the bulk semiconductor and the strained contact, whose strain energy is the learned potential's, at the chemical potentials given, which are in the middle of any range that is left free, and against the pure element for any added atoms. That with no reservoir has each cell at the potentials that favour it least, of those that the two crystals allow. A relaxation has settled once its forces are under 0.12 eV/Å and the next step promises under 0.03 eV, or once they are under 0.35 eV/Å and two steps have gained under 0.03 eV.", "check_against_measurements": {"summary": "This method failed its comparison with measurements on such contacts. Against 47 published barriers of cleanly laid contacts on III–V crystals, nearly all pure metals and two on an antimony-covered face, it was 0.30 eV off (root mean square), and 0.19 eV too low on average. The difference between two contacts on one crystal was 0.22 eV off, which is worse than the 0.17 eV of predicting none, though the difference between two semiconductors under one metal did beat that. These compounds, the ordered alloys and interface energies are unchecked. So these values are this method's, and aren't known to be a real contact's.", "properties": {}}, "notes": ["every interface is clean and at 0 K; the search lets the outer 3 to 4 Å of each crystal mix, which for a reactive metal can take up most or all of the contact, as that may be only 11 Å thick", "the search is short and can miss the lowest arrangement, and the barriers have no image lowering or band bending", "the k-mesh is shifted to leave out the zone's centre, so states at a band's very edge aren't sampled; a negative barrier means that the Fermi level lies in the band, and its size is rough", "VASP supplied the band edges' small steps from the k-mesh to the true extrema, and the spin–orbit shift"], "caution": "Some of these results are doubtful; see the notes after them.", "electron_barrier_eV": 0.08, "hole_barrier_eV": 0.46, "hse06_band_gap_eV": 0.54, "interface_energy_J_per_m2": 0.08, "interface_energy_with_no_reservoir_J_per_m2": 1.01, "values_are": "means over the cells", "cells_without_a_result": 0, "barrier_standard_error_eV": 0.14, "barrier_standard_error_is": "from the 0.14 eV by which such a contact's cells usually scatter", "chemical_potentials_against_the_elements_eV": {"Ga": -0.23, "Sb": -0.23, "La": -1.26, "Sn": -0.54}, "cells": [{"contact_face": "(010)", "contact_strains_percent": [5.8, 3.3], "area_angstrom2": 94.0, "formula": "Ga35La23Sb41Sn36", "electron_barrier_eV": 0.08, "hole_barrier_eV": 0.46, "interface_energy_J_per_m2": 0.08, "k_mesh": [4, 4, 1], "largest_force_eV_per_angstrom": 0.082, "relaxation_settled": true, "thickest_mixed_layer_angstrom": 1.7, "contact_atoms": 59, "contact_atoms_over_3.6_angstrom_from_the_semiconductors": 45, "structure_from_the_learned_potential": {"lattice_angstrom": [[4.336, 8.672, 0.0], [-8.672, 4.336, 0.0], [0.889, 3.358, 42.774]], "species": ["La", "La", "La", "La", "Sn", "Sn", "Sn", "Sn", "Sn", "Sn", "Sn", "Sn", "La", "La", "La", "La", "La", "La", "Sb", "Sb", "Sb", "Sb", "Sb", "Ga", "Ga", "Ga", "Ga", "Ga", "Sb", "Sb", "Sb", "Sb", "Sb", "Ga", "Ga", "Ga", "Ga", "Ga", "Sb", "Sb", "Sb", "Sb", "Sb", "Ga", "Ga", "Ga", "Ga", "Ga", "Sb", "Sb", "Sb", "Sb", "Sb", "Ga", "Ga", "Ga", "Ga", "Ga", "Sb", "Sb", "Sb", "Sb", "Sb", "Ga", "Ga", "Ga", "Ga", "Ga", "Sb", "Sb", "Sb", "Sb", "Sb", "Ga", "Ga", "Ga", "Ga", "Ga", "Sb", "Sb", "Sb", "Sb", "Sb", "Ga", "Ga", "Ga", "Ga", "Ga", "La", "Sb", "Sb", "Sb", "Sb", "Sb", "Sb", "La", "La", "La", "La", "Sn", "Sn", "Sn", "Sn", "Sn", "Sn", "Sn", "Sn", "La", "La", "La", "La", "Sn", "Sn", "Sn", "Sn", "Sn", "Sn", "Sn", "Sn", "La", "La", "La", "La", "Sn", "Sn", "Sn", "Sn", "Sn", "Sn", "Sn", "Sn", "Sn", "Sn", "Sn", "Sn"], "cartesian_positions_angstrom": [[-0.853, 6.192, -16.093], [-3.053, 1.709, -16.041], [-7.401, 3.868, -15.985], [-5.192, 8.427, -15.943], [-4.16, 5.079, -15.612], [0.274, 2.867, -15.5], [-1.989, 9.371, -15.215], [2.448, 7.217, -15.051], [-5.214, 2.857, -13.481], [-0.792, 0.867, -13.418], [-3.074, 7.284, -13.328], [1.252, 4.912, -13.28], [-2.02, 4.1, -13.204], [-6.138, 6.114, -12.792], [0.129, 8.082, -12.709], [-4.173, 10.61, -12.088], [-0.19, 2.199, -10.401], [-4.285, 2.31, -10.373], [-6.305, 8.584, -10.29], [-2.139, 8.568, -10.249], [2.118, 8.365, -10.081], [-6.688, 4.253, -10.044], [-2.178, 4.72, -10.012], [-4.264, 8.638, -8.601], [0.155, 4.552, -8.547], [-0.067, 8.544, -8.471], [-4.399, 4.536, -8.38], [4.234, 8.536, -8.344], [0.004, 10.853, -6.944], [-4.342, 6.618, -6.869], [-4.332, 10.728, -6.897], [-0.011, 2.224, -6.965], [0.008, 6.519, -6.85], [2.168, 6.504, -5.366], [-2.168, 2.168, -5.366], [-2.168, 6.504, -5.366], [-2.168, 10.84, -5.366], [-6.504, 6.504, -5.366], [2.168, 8.672, -3.833], [-2.168, 4.336, -3.833], [-2.168, 8.672, -3.833], [-6.504, 4.336, -3.833], [-6.504, 8.672, -3.833], [-4.336, 8.672, -2.3], [0.0, 0.0, -2.3], [0.0, 4.336, -2.3], [0.0, 8.672, -2.3], [-4.336, 4.336, -2.3], [-4.336, 10.84, -0.766], [0.0, 2.168, -0.766], [0.0, 6.504, -0.766], [0.0, 10.84, -0.766], [-4.336, 6.504, -0.766], [-2.168, 6.504, 0.766], [-2.168, 10.84, 0.766], [-6.504, 6.504, 0.766], [2.168, 6.504, 0.766], [-2.168, 2.168, 0.766], [-2.168, 8.672, 2.3], [-6.504, 4.336, 2.3], [-6.504, 8.672, 2.3], [2.168, 8.672, 2.3], [-2.168, 4.336, 2.3], [0.0, 4.336, 3.833], [0.0, 8.672, 3.833], [-4.336, 4.336, 3.833], [-4.336, 8.672, 3.833], [0.0, 0.0, 3.833], [0.0, 6.504, 5.366], [0.0, 10.84, 5.366], [-4.336, 6.504, 5.366], [-4.336, 10.84, 5.366], [0.0, 2.168, 5.366], [-6.486, 6.582, 6.893], [2.167, 6.648, 6.86], [-2.164, 2.162, 6.943], [-2.2, 6.443, 6.897], [-2.155, 10.762, 6.895], [-2.061, 8.575, 8.419], [2.115, 4.492, 8.416], [-6.608, 4.36, 8.406], [2.13, 8.682, 8.522], [-2.268, 4.312, 8.525], [-4.174, 9.017, 9.914], [-4.475, 3.835, 9.985], [0.027, 8.297, 10.135], [4.237, 8.738, 10.117], [-0.226, 4.352, 10.208], [-6.392, 6.705, 10.648], [-0.7, 10.398, 11.614], [-3.65, 11.035, 11.639], [0.696, 6.23, 11.788], [-0.652, 2.153, 11.828], [-3.791, 7.685, 12.265], [-4.628, 4.922, 12.441], [-5.474, 9.672, 14.155], [-1.133, 7.436, 14.174], [-3.181, 2.822, 14.224], [-7.563, 4.995, 14.244], [0.018, 4.082, 14.764], [2.18, 8.407, 14.907], [-2.154, 10.563, 15.092], [-4.313, 6.3, 15.211], [1.058, 6.258, 16.774], [-1.022, 1.892, 16.771], [-5.396, 4.017, 16.982], [-3.233, 8.489, 17.06], [-6.533, 7.349, 17.547], [-2.122, 5.137, 17.555], [-4.37, 11.687, 17.616], [0.058, 9.469, 17.605], [-4.331, 6.24, 19.803], [0.026, 4.085, 19.836], [-2.148, 10.588, 19.8], [2.175, 8.408, 19.868], [-7.58, 5.184, 19.845], [-3.23, 2.994, 19.824], [-5.43, 9.488, 19.832], [-1.078, 7.32, 19.826], [-4.322, 11.635, 22.174], [-0.009, 9.506, 22.169], [-6.478, 7.347, 22.198], [-2.158, 5.152, 22.159], [-5.414, 4.093, 22.118], [-1.067, 1.903, 22.139], [-3.233, 8.404, 22.154], [1.089, 6.26, 22.186], [-7.586, 5.151, 24.472], [-3.253, 3.006, 24.45], [-5.435, 9.528, 24.576], [-1.066, 7.302, 24.487], [-2.19, 10.591, 24.534], [2.232, 8.465, 24.505], [-4.306, 6.239, 24.526], [0.005, 4.03, 24.54]]}, "structure_relaxed_in_r2scan": {"lattice_angstrom": [[4.336, 8.672, 0.0], [-8.672, 4.336, 0.0], [0.896, 3.356, 42.927]], "species": ["La", "La", "La", "La", "Sn", "Sn", "Sn", "Sn", "Sn", "Sn", "Sn", "Sn", "La", "La", "La", "La", "La", "La", "Sb", "Sb", "Sb", "Sb", "Sb", "Ga", "Ga", "Ga", "Ga", "Ga", "Sb", "Sb", "Sb", "Sb", "Sb", "Ga", "Ga", "Ga", "Ga", "Ga", "Sb", "Sb", "Sb", "Sb", "Sb", "Ga", "Ga", "Ga", "Ga", "Ga", "Sb", "Sb", "Sb", "Sb", "Sb", "Ga", "Ga", "Ga", "Ga", "Ga", "Sb", "Sb", "Sb", "Sb", "Sb", "Ga", "Ga", "Ga", "Ga", "Ga", "Sb", "Sb", "Sb", "Sb", "Sb", "Ga", "Ga", "Ga", "Ga", "Ga", "Sb", "Sb", "Sb", "Sb", "Sb", "Ga", "Ga", "Ga", "Ga", "Ga", "La", "Sb", "Sb", "Sb", "Sb", "Sb", "Sb", "La", "La", "La", "La", "Sn", "Sn", "Sn", "Sn", "Sn", "Sn", "Sn", "Sn", "La", "La", "La", "La", "Sn", "Sn", "Sn", "Sn", "Sn", "Sn", "Sn", "Sn", "La", "La", "La", "La", "Sn", "Sn", "Sn", "Sn", "Sn", "Sn", "Sn", "Sn", "Sn", "Sn", "Sn", "Sn"], "cartesian_positions_angstrom": [[-0.844, 6.204, -16.07], [-3.085, 1.711, -16.052], [-7.392, 3.904, -16.019], [-5.209, 8.368, -15.972], [-4.174, 5.067, -15.64], [0.254, 2.846, -15.531], [-2.02, 9.38, -15.23], [2.452, 7.242, -15.19], [-5.233, 2.867, -13.462], [-0.832, 0.801, -13.399], [-3.067, 7.302, -13.304], [1.291, 4.932, -13.294], [-2.017, 4.11, -13.226], [-6.116, 6.106, -12.777], [0.125, 8.049, -12.704], [-4.118, 10.585, -12.177], [-0.204, 2.2, -10.466], [-4.298, 2.279, -10.406], [-6.313, 8.619, -10.309], [-2.112, 8.537, -10.212], [2.106, 8.37, -10.017], [-6.697, 4.244, -10.066], [-2.183, 4.71, -10.04], [-4.275, 8.62, -8.617], [0.139, 4.566, -8.558], [-0.069, 8.604, -8.4], [-4.392, 4.513, -8.382], [4.249, 8.56, -8.325], [0.002, 10.883, -6.888], [-4.337, 6.609, -6.867], [-4.33, 10.722, -6.904], [-0.01, 2.243, -6.953], [0.004, 6.528, -6.843], [2.168, 6.504, -5.366], [-2.168, 2.168, -5.366], [-2.168, 6.504, -5.366], [-2.168, 10.84, -5.366], [-6.504, 6.504, -5.366], [2.168, 8.672, -3.833], [-2.168, 4.336, -3.833], [-2.168, 8.672, -3.833], [-6.504, 4.336, -3.833], [-6.504, 8.672, -3.833], [-4.336, 8.672, -2.3], [0.0, 0.0, -2.3], [0.0, 4.336, -2.3], [0.0, 8.672, -2.3], [-4.336, 4.336, -2.3], [-4.336, 10.84, -0.766], [0.0, 2.168, -0.766], [0.0, 6.504, -0.766], [0.0, 10.84, -0.766], [-4.336, 6.504, -0.766], [-2.168, 6.504, 0.766], [-2.168, 10.84, 0.766], [-6.504, 6.504, 0.766], [2.168, 6.504, 0.766], [-2.168, 2.168, 0.766], [-2.168, 8.672, 2.3], [-6.504, 4.336, 2.3], [-6.504, 8.672, 2.3], [2.168, 8.672, 2.3], [-2.168, 4.336, 2.3], [0.0, 4.336, 3.833], [0.0, 8.672, 3.833], [-4.336, 4.336, 3.833], [-4.336, 8.672, 3.833], [0.0, 0.0, 3.833], [0.0, 6.504, 5.366], [0.0, 10.84, 5.366], [-4.336, 6.504, 5.366], [-4.336, 10.84, 5.366], [0.0, 2.168, 5.366], [-6.488, 6.596, 6.881], [2.162, 6.63, 6.862], [-2.158, 2.168, 6.929], [-2.197, 6.43, 6.883], [-2.154, 10.77, 6.881], [-2.063, 8.576, 8.376], [2.074, 4.482, 8.414], [-6.633, 4.365, 8.351], [2.104, 8.69, 8.485], [-2.258, 4.31, 8.511], [-4.191, 8.991, 9.843], [-4.493, 3.898, 9.927], [-0.002, 8.312, 10.115], [4.22, 8.751, 10.059], [-0.243, 4.371, 10.248], [-6.378, 6.675, 10.652], [-0.711, 10.473, 11.535], [-3.646, 11.007, 11.561], [0.73, 6.294, 11.745], [-0.668, 2.132, 11.793], [-3.768, 7.715, 12.183], [-4.52, 4.957, 12.395], [-5.428, 9.63, 14.177], [-1.167, 7.313, 14.184], [-3.183, 2.811, 14.231], [-7.528, 5.008, 14.225], [0.035, 4.057, 14.801], [2.19, 8.384, 14.883], [-2.139, 10.547, 15.062], [-4.325, 6.309, 15.229], [1.066, 6.225, 16.806], [-1.034, 1.891, 16.809], [-5.395, 4.026, 17.014], [-3.232, 8.464, 17.114], [-6.528, 7.338, 17.563], [-2.127, 5.119, 17.578], [-4.333, 11.685, 17.592], [0.038, 9.457, 17.573], [-4.328, 6.241, 19.868], [0.04, 4.092, 19.866], [-2.138, 10.574, 19.87], [2.176, 8.404, 19.864], [-7.575, 5.176, 19.914], [-3.247, 2.973, 19.907], [-5.43, 9.488, 19.889], [-1.065, 7.314, 19.901], [-4.322, 11.641, 22.206], [-0.003, 9.479, 22.225], [-6.478, 7.338, 22.246], [-2.147, 5.162, 22.216], [-5.404, 4.08, 22.135], [-1.075, 1.891, 22.171], [-3.232, 8.396, 22.204], [1.082, 6.242, 22.25], [-7.579, 5.131, 24.56], [-3.267, 2.999, 24.528], [-5.408, 9.518, 24.56], [-1.072, 7.32, 24.561], [-2.172, 10.581, 24.616], [2.231, 8.459, 24.608], [-4.31, 6.255, 24.606], [-0.014, 4.025, 24.612]]}}], "notes_on_the_results": {"notes": ["in cell 1 the two interfaces together are rich in the semiconductor's anions, as the search could choose among a face's endings and add atoms; a real contact with fewer to draw on could have another barrier", "at electron barriers under 0.20 eV the Fermi level is inside r²SCAN's own conduction band, whose electrons may hold the barrier up", "in its cell the two crystals have mixed, so the interface isn't abrupt: the barrier there is that of the mixed layer found, and not of the contact's own crystal and face, and the interface energy includes the heat of that reaction, as far as this thin cell and short search let it go", "the search could add or remove atoms at the chemical potentials given, as if from a reservoir, and the interface energy includes what that gained; had the two crystals been their only source, with pure elements left over, the same cells would give 1.01 J/m², or less if those elements reacted in turn", "the calculated gap is 0.2 to 0.4 eV narrower than the measured one"]}, "run_times": ["structure search with the learned potential PET-MAD (135 atoms): 958 s on 16 vCPUs (AMD EPYC).", "r²SCAN relaxation in our DFT code (135 atoms): 153 s on 16 vCPUs (AMD EPYC).", "r²SCAN single point in our DFT code (135 atoms): 582 s on 60 vCPUs (AMD EPYC)."]}